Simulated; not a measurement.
{"formula": "HfTaMnFe", "space_group": "P4mm", "property": "magnetic ground state among collinear orders", "method": {"name": "r²SCAN", "program": "dft", "known_error": "On metals of V to Ni other than oxides and halides in our tests, it told rightly whether a magnet has a net moment or is an antiferromagnet in 82 of 96, made strong magnets' net moments 14% too large on average, and gave moments to 13 of 22 that have no magnetic order. Its competing phases and elements may have used any of our builds. Put on one zero, their energies agreed within 0.13 meV per atom in nine of ten, but about one magnetic run in fifty ended in another state."}, "notes": ["The moments are spins alone, and a site's is that within a sphere whose radius is about 0.4 of its atom's shortest bond.", "The values with spin–orbit coupling rest on a further run, with no atom moved and the spins started along c. All the others leave it out.", "r²SCAN puts the magnetic metals Cr, Fe and Co too low in energy beside many of their compounds, so one that has been made can seem unstable, most of all where that element is among its competing phases.", "Plain r²SCAN's moments in the antiferromagnetic metals that we tested were about right where the measured ones are large, but 1 to 2 μB too high where those are about 2 μB or less. Plain r²SCAN also gives moments, small or large, to many metals that have no magnetic order."], "caution": "Some of these results are doubtful; see the notes after them.", "values": {"magnetic_order": "antiferromagnetic", "kind_of_order_is_decided_in_this_method": true, "net_moment_μB_per_formula_unit": 0.0, "site_moments_μB": {"Hf": [0.13, -0.13], "Ta": [0.14, -0.14], "Mn": [0.05, -0.05], "Fe": [1.03, -1.03]}, "with_spin_orbit": {"sizes_of_spin_moments_μB": {"Fe": 1.02}}, "without_it_on_the_same_k_points": {"sizes_of_spin_moments_μB": {"Fe": 1.02}}, "list_of_orders": [{"order": "the ground state's order (spins opposed in none of the Fe–Fe pairs at 3.09 Å and 1/3 at 6.18 Å)", "energy_meV_per_magnetic_atom": -5.3}, {"order": "parallel spins", "energy_meV_per_magnetic_atom": 0}, {"order": "spins opposed in half of the Fe–Fe pairs at 3.09 Å and 1/3 at 6.18 Å (0.8 μB on Fe)", "energy_meV_per_magnetic_atom": 3.7}, {"order": "spins opposed in half of the Fe–Fe pairs at 3.09 Å and none at 6.18 Å", "energy_meV_per_magnetic_atom": 6.3}]}, "structure": {"cell": {"a": 3.092, "c": 6.172}, "sites": [["Hf", "1a", 0, 0, 0], ["Ta", "1a", 0, 0, 0.497], ["Mn", "1b", 0.5, 0.5, 0.2624], ["Fe", "1b", 0.5, 0.5, 0.7387]], "relaxed_in": "r²SCAN", "starting_structure": "a calculated one from the Alexandria database"}, "ground_state": {"method": "r²SCAN", "program": "dft", "energy_above_hull_meV_per_atom": 82}, "notes_on_the_results": {"notes": ["By their coarse meshes of k-points, the list's energies can be several meV off.", "Spins are parallel out to 4.37 Å, and opposed in 1/3 of the Fe–Fe pairs at 6.18 Å and in half at 6.91 Å. The spins form alternating (001) layers, 6.2 Å apart.", "This is the lowest state found from 20 collinear starts. The list's distances and energies, per Fe, are from rougher runs with fewer k-points, on the structure relaxed from parallel spins. With the two compared states relaxed and with the full k-points, this state lies 4.7 meV per Fe below parallel spins. The list leaves out further states, from +13.3 up."]}}